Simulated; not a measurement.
{"formula": "SrCaNF", "space_group": "R3m", "property": "point defect", "of": {"defect": "Li on Ca's site"}, "method": {"name": "DD-RSH-CAM supercell at one k-point, with the atoms held where r²SCAN left them after a search in PBEsol, and corrected for its size", "program": "VASP 6.6.1, with our DFT code for the band gap and the permittivities, and pydefect 0.10.1 for the correction", "known_error": "Four deep acceptors' levels were 0.4 to 1.2 eV deeper than measured."}, "notes": ["Charges from +1 to −1 were calculated, in a supercell of 48 atoms whose images lie 9.6 Å apart. There, at one mean-value k-point, away from Γ, VASP relaxed eight defect structures with PBEsol, and then, with r²SCAN, the best at each charge that the defect held. A relaxation stops, often at its first step in the second functional, once it is predicted to gain under 4 meV more in the first or 8 meV in the second, and that gain is counted. One that runs out of steps may have up to 50 meV left. The size correction (after Kumagai and Oba) uses a static permittivity of 12 to 22 by axis.", "Only the nearest neighbours are listed, so longer bonds may be left out.", "In our tests on seven alkali halides, DD-RSH-CAM's gap was within 0.45 eV of the measured one in five, and 0.8 and 1.3 eV too wide in the two fluorides. So this gap may be too wide, and levels may lie nearer one edge or both than is given.", "The remaining notes are on the crystal's structure and ground state.", "The gap in r²SCAN is typically 20 to 30% too narrow, by our tests."], "structure": {"cell": {"a": 3.644, "c": 17.791}, "sites": [["Sr", "3a", 0, 0, 0], ["Ca", "3a", 0, 0, 0.4805], ["N", "3a", 0, 0, 0.7462], ["F", "3a", 0, 0, 0.2378]], "relaxed_in": "r²SCAN", "starting_structure": "a calculated one from the Open Quantum Materials Database"}, "values": {"host_band_gap_eV": 3.71, "stable_charges": [0, -1], "further_charges_may_be_stable": true, "transition_levels": [{"charges": "0/-1", "above_valence_band_eV": 1.38, "below_conduction_band_eV": 2.34}]}, "ground_state": {"method": "r²SCAN", "program": "our DFT code", "energy_above_hull_meV_per_atom": 21, "magnetic_order": "none"}, "notes_on_the_results": {"notes": ["VASP then ran DD-RSH-CAM on two of the defect's structures and on the perfect cell, with the atoms held. Those are the states that were stable in r²SCAN or might become so, and the hybrid hasn't tested any other charge. The valence-band top is the perfect cell's highest level, moved by r²SCAN's step from its k-point to the true top, and the gap of 3.7 eV is DD-RSH-CAM's by our DFT code. DD-RSH-CAM's share of exact exchange falls from 100% at short range to 24% at long range, which is the inverse of the crystal's electronic permittivity, and is half way between at 0.4 Å.", "As the Fermi level rises through the gap, the defect's charge goes from 0 to −1. (0/−1) lies 1.38 eV above the valence-band top and 2.34 eV below the conduction-band bottom. No positive state was found to be stable in the gap (but no starting structure put a second hole into the first one's distortion).", "Counting from the valence-band top, the study from r²SCAN's energies, in HSE06's gap of 2.9 eV, has (0/−1) at 0.78 eV. That puts (0/−1) 2.07 eV below HSE06's conduction-band bottom. That study's energy at a charge of 0 isn't plain r²SCAN's, whose self-interaction tends to spread a carrier. The trapped hole's energy is taken from its orbital, as calculated in the same structure without that carrier.", "At a charge of −1, it has 3 N at 2.22 to 2.27 Å, where Ca had 3 N at 2.42 Å and 3 F at 2.65 Å (of which 3 F are now 3.19 to 3.23 Å away), and lies 0.5 Å off the site. At a charge of 0, with one unpaired electron and 77% of the atoms' spin on one N, it has 3 N at 2.14 to 2.38 Å, where Ca had 3 N at 2.42 Å and 3 F at 2.65 Å (of which 3 F are now 3.05 to 3.27 Å away), and lies 0.5 Å off the site.", "With self-interaction taken out, the study in r²SCAN traps a hole 0.78 eV from the valence-band top, at a charge of 0. Methods can differ by half an eV or more on such a carrier, even on one structure."]}, "run_times": {"this_property": ["Our DFT code, r²SCAN DFPT permittivity and Born charges with their ground state (4 atoms, 242 k-points, further k-points of its own for the field's response): 25 s on 4 vCPUs (Intel Xeon).", "Our DFT code, RPA@r²SCAN dielectric matrix at one q-point with its ground state (4 atoms, 16 k-points, 612 empty bands, 150 eV screening cutoff): 19 s on 4 vCPUs (Intel Xeon).", "Our DFT code, DD-RSH-CAM single point (4 atoms, 196 k-points): 19 s on 16 vCPUs (Intel Xeon).", "Our DFT code, DD-RSH-CAM's screened stand-in single point with band energies (4 atoms, 196 k-points, bands at 2 k-points): 31 s on 16 vCPUs (Intel Xeon).", "Our DFT code, r²SCAN single point (4 atoms, 196 k-points): 6 s on 4 vCPUs (Intel Xeon).", "Our DFT code, HSE06 single point with band energies (4 atoms, 196 k-points, bands at 2 k-points): 16 s on 16 vCPUs (AMD EPYC).", "Our DFT code, r²SCAN single point with band energies (4 atoms, 256 k-points, bands at 4 k-points): 6 s on 4 vCPUs (Intel Xeon).", "Our DFT code, r²SCAN DFPT Γ-point phonons, permittivity and Born charges with their ground state (4 atoms, 242 k-points, further k-points of its own for the field's response): 27 s on 4 vCPUs (Intel Xeon).", "pydefect, finite-size charge corrections, 12 runs: 1 to 3 s each on 4 vCPUs, summing to 19 s.", "Its runs, timed or not, include those on the perfect crystal, and the semilocal search for the defect's structures."]}}